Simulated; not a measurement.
{"material": "amorphous Ti₅₂La₄₈ oxide", "family": "optical oxide films and glasses", "design": {"base": "Ti", "second": "La", "second_percent": 48, "third": null, "third_percent": 0, "fourth": null, "fourth_percent": 0}, "nominal_atomic_percent": {"La": 17.39, "O": 63.77, "Ti": 18.84}, "method": "One cell of this glass, which learned potentials quenched from the melt and DFT then relaxed. One cell's values scatter about the glass's. Springs kept the hot anions from pairing. So fast a quench leaves more disorder than a real glass has, and the composition may really crystallise or unmix. VASP then calculated the cells in r²SCAN+rVV10 at one k-point, without spin. A cell counts as relaxed if no force is over 0.15 eV/Å. A learned potential proposes how the ions follow a strain or a field, and directions in which it slides are pinned. That can leave one cell's modulus a fifth too high. The moduli are Voigt's averages, an upper bound. Neighbours are counted within 1.32 times the cation's usual distance to its three nearest anions, and their means are over the cations. The mean bond length averages each kind of bond's median. The formation energy is from the elements' crystals and molecules, whose runs had their own cutoff and k-meshes, with no correction. The electrons' responses are plain r²SCAN's. The spectrum is of independent electrons on a finer mesh, with the empty bands raised by HSE06's shift. Tauc's line is fitted where α is 30,000 to 200,000 per cm, and no gap is given where it ends well below the cells' lowest transitions. The index is at 633 nm, from ε∞ in a finite field, with that spectrum's dispersion.", "check_against_measurements": {"summary": "Against measurements on dense films and bulk glasses of oxides and oxynitrides, this method's mean error, and its root-mean-square error in a change, were: density 1% low and 5% (45 cases); Young's modulus 18% low and 21% (29 cases); index 1% high and 3% (34 cases); dielectric constant κ 3% low and 37% (76 cases); Tauc gap 13% low and 23% (31 cases, and 1 with no value). Over amorphous materials of all sorts, they were 1% high and 2% for 50 bond lengths, and 1% high and 13% for 53 coordination numbers. No formation energy or thermal conductivity was compared.", "properties": {"density": {"bar": "met", "least_change_taken_as_resolved": "12%"}, "Young's modulus": {"bar": "missed, with an error in a change of 21% (23% among films), against a bar of 11% and 64% for predicting no change", "least_change_taken_as_resolved": "26%"}, "refractive index": {"bar": "missed, with an error in a change of 4.1% among films, against a bar of 3.5% and 19% for predicting no change", "least_change_taken_as_resolved": "7%"}, "dielectric constant κ": {"bar": "missed, with an error in a change of 37% (45% among films), against a bar of 15% and 90% for predicting no change", "least_change_taken_as_resolved": "57%"}, "Tauc gap": {"bar": "missed, with an error in a change of 23%, against a bar of 9% and 39% for predicting no change", "least_change_taken_as_resolved": "26%"}, "mean bond length": {"bar": "missed, with an error in a change of 2.7% among films, against a bar of 2% and 22% for predicting no change", "least_change_taken_as_resolved": "4%"}, "mean coordination number": {"bar": "missed, with an error in a change of 13% (15% among films), against a bar of 10% and 69% for predicting no change", "least_change_taken_as_resolved": "17%"}}}, "known_limit": "In the comparison with measurements, five of nine films with much La or Zr had a calculated κ of 1.6 to 1.8 times the measured one, though two of LaLuO₃ had a third too little. So a rise in κ that comes from adding either may not be real.", "atoms_in_the_cell": {"La": 18, "O": 65, "Ti": 19}, "density_g_per_cm3": 5.362, "youngs_modulus_gpa": 96.257, "mean_coordination": 6.351, "mean_bond_length_angstrom": 2.244, "formation_energy_ev_per_atom": -3.615, "bulk_modulus_gpa": 99.001, "shear_modulus_gpa": 35.972, "failures": [], "structure_from_the_learned_potential": {"cubic_cell_side_angstrom": 11.114, "positions_angstrom": {"La": [[7.035, 5.95, 9.249], [3.885, 5.495, 7.583], [1.405, 3.733, 1.561], [9.791, 2.481, 4.095], [7.078, 0.176, 5.6], [10.498, 7.024, 0.373], [3.587, 6.352, 3.272], [4.932, 3.246, 10.9], [4.629, 9.574, 7.966], [2.1, 1.541, 9.543], [5.923, 8.424, 0.712], [9.968, 1.006, 7.938], [0.928, 9.07, 8.686], [9.967, 5.655, 6.826], [0.001, 10.202, 2.292], [7.003, 0.514, 1.883], [4.757, 2.845, 4.077], [2.24, 0.292, 5.618]], "O": [[0.17, 0.535, 10.404], [6.915, 7.261, 4.699], [7.489, 8.047, 10.116], [10.589, 5.522, 9.19], [4.515, 1.589, 9.069], [9.236, 6.41, 4.589], [1.329, 5.697, 0.09], [4.523, 0.492, 6.639], [2.482, 9.176, 6.875], [0.535, 9.841, 4.682], [3.047, 9.305, 4.3], [5.63, 7.232, 7.472], [2.616, 4.154, 3.96], [9.253, 3.285, 0.861], [0.183, 7.766, 6.278], [2.977, 1.324, 3.511], [3.507, 7.752, 0.653], [10.083, 8.323, 9.649], [2.264, 6.646, 9.068], [9.104, 2.851, 6.415], [9.276, 2.173, 9.817], [4.809, 6.07, 9.984], [7.067, 1.466, 7.876], [9.269, 0.134, 1.165], [2.882, 2.036, 0.613], [3.565, 4.99, 1.193], [7.976, 1.256, 3.735], [6.553, 4.526, 0.751], [0.398, 3.396, 10.262], [5.569, 9.22, 5.609], [3.485, 3.103, 6.486], [4.455, 10.307, 1.335], [0.148, 4.827, 4.895], [10.033, 7.989, 2.667], [7.503, 9.236, 2.318], [8.457, 4.222, 8.561], [5.729, 3.898, 8.125], [2.833, 10.053, 9.851], [5.477, 0.039, 3.783], [5.486, 5.061, 4.071], [1.336, 7.196, 3.676], [2.93, 4.116, 9.586], [5.11, 8.025, 2.897], [7.712, 6.444, 2.362], [9.713, 0.29, 5.622], [10.013, 9.753, 7.574], [8.457, 10.739, 9.502], [2.038, 10.808, 1.569], [0.046, 1.799, 1.966], [5.084, 2.017, 1.921], [8.357, 7.325, 7.574], [0.875, 2.301, 5.373], [6.207, 2.541, 5.866], [8.538, 9.096, 5.008], [1.301, 4.593, 7.361], [7.503, 4.986, 6.131], [8.77, 5.505, 10.973], [6.737, 1.616, 10.886], [8.049, 4.05, 3.342], [0.988, 8.804, 0.453], [5.774, 10.214, 9.917], [7.147, 9.577, 7.48], [2.947, 6.661, 5.687], [10.673, 5.291, 2.214], [1.156, 0.421, 7.733]], "Ti": [[8.548, 8.965, 8.889], [7.487, 3.356, 7.091], [8.1, 4.7, 1.502], [10.134, 1.461, 0.351], [4.802, 9.458, 3.966], [4.901, 2.191, 7.383], [9.623, 3.951, 10.115], [3.204, 6.15, 10.883], [10.822, 6.316, 3.658], [1.826, 8.088, 5.439], [6.957, 7.978, 6.44], [6.832, 0.524, 9.515], [1.639, 3.87, 5.531], [8.247, 7.964, 3.363], [3.572, 0.834, 1.892], [1.243, 4.969, 9.262], [10.127, 9.62, 5.737], [2.696, 9.497, 0.457], [7.245, 5.431, 4.335]]}}, "structure_relaxed_by_dft": {"cubic_cell_side_angstrom": 11.128, "positions_angstrom": {"La": [[7.037, 5.945, 9.274], [3.865, 5.503, 7.606], [1.419, 3.726, 1.593], [9.801, 2.492, 4.132], [7.079, 0.177, 5.598], [10.523, 7.026, 0.349], [3.59, 6.364, 3.289], [4.93, 3.244, 10.909], [4.62, 9.631, 7.977], [2.101, 1.538, 9.564], [5.917, 8.428, 0.697], [9.964, 1.0, 7.961], [0.926, 9.11, 8.702], [9.986, 5.671, 6.829], [11.125, 10.207, 2.265], [7.017, 0.51, 1.88], [4.78, 2.87, 4.065], [2.241, 0.312, 5.615]], "O": [[0.183, 0.516, 10.457], [6.941, 7.287, 4.719], [7.51, 8.05, 10.133], [10.593, 5.497, 9.191], [4.52, 1.582, 9.061], [9.253, 6.434, 4.586], [1.33, 5.673, 0.082], [4.514, 0.501, 6.62], [2.488, 9.197, 6.89], [0.527, 9.892, 4.677], [3.052, 9.308, 4.326], [5.605, 7.247, 7.506], [2.625, 4.168, 3.963], [9.271, 3.295, 0.861], [0.188, 7.787, 6.282], [3.005, 1.339, 3.521], [3.517, 7.758, 0.665], [10.101, 8.304, 9.631], [2.276, 6.634, 9.103], [9.145, 2.894, 6.453], [9.292, 2.159, 9.85], [4.813, 6.045, 10.031], [7.119, 1.463, 7.875], [9.289, 0.135, 1.179], [2.882, 2.022, 0.627], [3.556, 4.988, 1.214], [7.973, 1.28, 3.733], [6.58, 4.515, 0.738], [0.396, 3.381, 10.26], [5.578, 9.233, 5.64], [3.486, 3.108, 6.486], [4.472, 10.332, 1.285], [0.13, 4.825, 4.892], [10.042, 7.995, 2.636], [7.498, 9.239, 2.292], [8.441, 4.209, 8.597], [5.731, 3.901, 8.122], [2.848, 10.064, 9.857], [5.483, 0.02, 3.769], [5.489, 5.092, 4.085], [1.334, 7.211, 3.691], [2.922, 4.078, 9.584], [5.113, 8.041, 2.913], [7.708, 6.456, 2.369], [9.698, 0.323, 5.642], [10.008, 9.768, 7.577], [8.474, 10.738, 9.52], [2.055, 10.787, 1.604], [0.038, 1.807, 2.004], [5.094, 2.018, 1.925], [8.341, 7.326, 7.588], [0.881, 2.312, 5.358], [6.21, 2.54, 5.877], [8.574, 9.145, 4.96], [1.308, 4.62, 7.362], [7.519, 4.992, 6.131], [8.79, 5.51, 10.99], [6.751, 1.608, 10.894], [8.07, 4.078, 3.348], [1.0, 8.811, 0.413], [5.802, 10.217, 9.923], [7.16, 9.585, 7.493], [2.948, 6.668, 5.701], [10.696, 5.294, 2.209], [1.152, 0.445, 7.746]], "Ti": [[8.556, 8.961, 8.898], [7.5, 3.362, 7.096], [8.119, 4.712, 1.51], [10.158, 1.469, 0.368], [4.808, 9.458, 3.995], [4.89, 2.21, 7.375], [9.626, 3.949, 10.125], [3.202, 6.155, 10.916], [10.835, 6.327, 3.653], [1.833, 8.098, 5.458], [6.931, 7.98, 6.473], [6.853, 0.519, 9.516], [1.636, 3.89, 5.538], [8.261, 7.985, 3.351], [3.589, 0.824, 1.9], [1.242, 4.952, 9.282], [10.137, 9.669, 5.733], [2.706, 9.505, 0.451], [7.255, 5.458, 4.341]]}}, "run_times": ["melt and quench on the learned potential PET-MAD-S 1.6 (with VASP's single points, to correct its pressure), 6 runs (97 to 102 atoms): 6,020 to 8,951 s each on 4 vCPUs (AMD EPYC).", "r²SCAN+rVV10 relaxation in VASP, 6 runs (97 to 102 atoms): 563 to 2,017 s each on 16 vCPUs (AMD EPYC, Intel Xeon).", "r²SCAN response to a field in VASP, 4 runs (97 to 102 atoms): 1,584 to 3,946 s each on 16 vCPUs (AMD EPYC, Intel Xeon).", "r²SCAN+rVV10 force constants in VASP, 4 runs (97 to 102 atoms): 1,039 to 2,282 s each on 16 vCPUs (AMD EPYC, Intel Xeon).", "r²SCAN+rVV10 elastic constants in VASP, 6 runs (97 to 102 atoms): 1,428 to 3,357 s each on 16 vCPUs (AMD EPYC, Intel Xeon).", "HSE06 levels in VASP, 4 runs (97 to 102 atoms): 513 to 667 s each on 16 vCPUs (AMD EPYC, Intel Xeon).", "r²SCAN optical spectrum in VASP, 4 runs (97 to 102 atoms): 1,009 to 3,195 s each on 16 vCPUs (AMD EPYC, Intel Xeon).", "r²SCAN response to a field in VASP (again, by damped steps, as the Born charges had missed their sum rule) (97 atoms): 1,654 s on 16 vCPUs (Intel Xeon)."]}